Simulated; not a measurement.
{"fragment": "Al(N(CH3)2)(hfac)", "formula": "AlC7H7NO2F6", "abbreviations": {"hfac": "hexafluoroacetylacetonate, C5HO2F6"}, "face": "η₂-CuAl(001)", "about": "Part of a network of reactions for the thermal atomic layer deposition of CuAl on itself. The slab was cut from the crystal at rev-vdW-DF2's lattice (a = 12.064, b = 4.085, c = 6.914 Å), and is 11.3 Å thick, with its lowest 70% of atoms held and Al and Cu outermost. That cell is monoclinic, with β = 124.9°. In rev-vdW-DF2 it had the lowest surface energy of 43 endings of 6 low-index faces that aren't polar, each in its smallest cell, at chemical potentials midway between those of the film's equilibria with its two neighbouring solids. In rev-vdW-DF2's tests of this slab with Cl, CO and an adatom, a finer k-mesh than the energies' moved an energy of adsorption by up to 0.02 eV (1.6%), a wider cell (where the site was the same) by 0.01 eV (1.1%), and more held layers by 0.05 eV (3.6%), where the percentages are of those energies' mean size. The film is taken to be this form of the crystal, though it may grow in another, or be amorphous.", "method": "Plane-wave PAW DFT. rev-vdW-DF2 made the structures and vibrations, from starts that learned potentials proposed, and r²SCAN+rVV10, optB88-vdW and RPBE are single points on those structures. optB88-vdW is close kin to rev-vdW-DF2, so their agreement shows little, and RPBE has no dispersion, so it binds large fragments too weakly. A star marks what is adsorbed. Each fragment is alone in its cell on a clean face, where a film that grows is crowded and rough. Energies are electronic, with no zero-point energy unless they say so. The slab is Al72Cu66, with its lowest 96 atoms held, in a cell of 1.48 nm² by 30 Å, with a dipole correction. Its k-mesh is 2×2 shifted for structures and 3×3 shifted for energies, which are extrapolated from a Gaussian smearing of 0.2 eV. Each energy had a search for lower electronic states. rev-vdW-DF2's also tested for a magnet, and the other methods have spin only where it found one. Free molecules and solids were relaxed in rev-vdW-DF2 too, in cells and meshes of their own, and each method has one cutoff for them and the slab. Atoms count as bonded within 1.22 times the sum of their covalent radii plus 0.1 Å, and hollows of different stacking aren't told apart. Wavenumbers are with the slab held still, so by the reduced mass the stretch of a bond to one of its atoms is too low, by up to about half where that atom is much the lighter.", "search": "The learned potential PET-MAD relaxed 112 starts, which were made by docking it at random sites. It then tried 96 changes to the lowest. Another learned potential relaxed 144 more starts. DFT relaxed 4 of the proposed structures.", "known_errors": ["Against 9 binding energies of H, O and small molecules on Ru, Rh and Ir, derived from measurements, the mean absolute error was 0.33 eV (29% of the mean size) in rev-vdW-DF2, 0.49 (43%) in r²SCAN+rVV10, 0.33 (29%) in optB88-vdW and 0.29 (25%) in RPBE. In rev-vdW-DF2, all of them were too strong. RPBE's error is mostly that of NH₃ and two alkanes, which it binds too weakly or not at all. In rev-vdW-DF2, 7 differences between them of over 0.2 eV (0.61 on average) were 25% off, and 100% had the right sign. So rev-vdW-DF2 missed our pass mark (0.2 eV and 25%, with differences under 50% off and 85% right in sign). Trends between faces are barely tested. No measured case had a halogen, a precursor or a large ligand, or was on Mo or a compound.", "In all 26 whole reactions that were checked against tabulated enthalpies (of metal halides, carbonyls and RuO₄), all four methods put the way from the gaseous precursor to the film too far uphill, by a mean 1.6 to 1.9 eV a molecule (47% to 57% of the mean size). Their spread doesn't show this error, and how it's shared among the steps is unknown.", "A random 75 early fragments were searched again, about three times as hard and from another seed. In rev-vdW-DF2 that found a state over 0.1 eV lower (3% of a mean formation energy) in 6 of them, by at most 0.8 eV. The larger ones among them had had about 50 to 65 starts on PET-MAD, where later ones have 112."], "first_starts_that_became_something_else_on_PET-MAD": {"Al(CF2C(O)CHC(CF3)O)(N(CH3)2)* + F*": 18, "Al(CF2C(O)CHC(CF3)O)(N(CH3)2)F*": 3, "Al(CF3C(O)CHC(CF)O)(N(CH3)2)F* + F*": 2, "Al(CF2C(O)CHC(CF)O)(N(CH3)2)F* + 2 F*": 1, "others": 3}, "formation_energy_eV": {"reaction": "Al(solid) + 7 CH4(g) + NH3(g) + 2 H2O(g) + 6 HF(g) → Al(N(CH3)2)(hfac)* + 17 H2(g)", "rev-vdW-DF2": 6.51, "r²SCAN+rVV10": 7.14, "optB88-vdW": 5.78, "RPBE": 10.91, "range": "5.13 eV, 68% of their mean size (1.36 eV without RPBE)", "signs": "agree"}, "in_rev-vdW-DF2": {"bonded": "Al to 3 Al and 2 Cu; N to 1 Al; O to 1 Al (×2); C to 1 Al", "bonds_to_the_slab_Å": {"Al1–Cu(s)": [2.54, 2.73], "Al1–Al(s)": [2.66, 2.75, 2.85], "N6–Al(s)": [2.06], "O11–Al(s)": [1.96], "C15–Al(s)": [2.24], "O16–Al(s)": [1.9]}, "own_bonds_Å": {"Al1–N6": 1.94, "C2–N6": 1.49, "N6–C7": 1.49, "Al1–O11": 1.85, "O11–C12": 1.39, "C12–C13": 1.34, "C13–C15": 1.47, "Al1–O16": 1.88, "C15–O16": 1.47, "C15–C17": 1.52, "C17–F18": 1.37, "C17–F19": 1.36, "C17–F20": 1.36, "C12–C21": 1.5, "C21–F22": 1.35, "C21–F23": 1.37, "C21–F24": 1.36}, "bader_charge_e": -1.51, "bader_charges_e": {"Al1": 2.06, "C2": 0.28, "N6": -1.51, "C7": 0.29, "O11": -1.44, "C12": 0.47, "C13": -0.0, "C15": 0.0, "O16": -1.42, "C17": 1.69, "F18": -0.62, "F19": -0.66, "F20": -0.64, "C21": 1.72, "F22": -0.63, "F23": -0.62, "F24": -0.65}, "work_function_eV": {"clean": 4.1, "with_it": 4.05}, "d_band_centre_of_the_bonded_atoms_when_clean_eV": -3.58, "largest_move_of_a_slab_atom_Å": 0.6, "poses_and_their_eV_above_it_on_the_structures_mesh": [["Al to 3 Al and 2 Cu; N to 1 Al; O to 1 Al (×2); C to 1 Al", 0.0], ["Al to 2 Al and 1 Cu; N to 1 Al; O to 1 Al; C to 1 Al", 0.17], ["Al to 3 Al and 2 Cu; N to 1 Al; O to 1 Al (×2); C to 1 Cu", 0.25]], "structure_Å": "Al1 0.00 0.00 1.49; C2 2.17 -1.19 3.03; H3 2.70 -0.31 2.62; H4 1.85 -0.96 4.06; H5 2.88 -2.04 3.05; N6 0.99 -1.52 2.19; C7 0.27 -2.65 2.82; H8 -0.06 -2.39 3.84; H9 -0.61 -2.93 2.22; H10 0.95 -3.53 2.88; O11 -1.70 -0.67 1.82; C12 -2.58 -0.03 2.68; C13 -2.71 1.30 2.79; H14 -3.47 1.67 3.48; C15 -1.90 2.32 2.10; O16 -0.58 1.78 1.73; C17 -1.65 3.46 3.07; F18 -1.04 3.05 4.23; F19 -0.85 4.43 2.57; F20 -2.82 4.04 3.43; C21 -3.32 -0.98 3.58; F22 -4.32 -0.37 4.26; F23 -2.47 -1.52 4.51; F24 -3.86 -2.04 2.92; Cu(s) 0.11 -0.16 -1.04; Al(s) -2.21 -0.94 -0.05; Cu(s) 2.18 0.64 -0.01; Al(s) 1.56 -1.89 0.24; Al(s) 0.22 2.23 0.06; Al(s) -3.08 2.89 0.28"}, "run_times": ["a search for a fragment's poses with the learned potential PET-MAD (162 atoms): 4,007 s on 16 vCPUs (Intel Xeon).", "relaxations with a learned potential, and not DFT (162 atoms): 34 s on one shared H100.", "rev-vdW-DF2 relaxation of a slab, 5 runs (138 to 162 atoms): 83 to 1,738 s each on 16 vCPUs (AMD EPYC, Intel Xeon).", "rev-vdW-DF2 single point on a slab, with a search for lower electronic states, 2 runs (138 atoms): 58 to 892 s each on 16 vCPUs (AMD EPYC, Intel Xeon).", "r²SCAN+rVV10 single point on a slab, with a search for lower electronic states, 2 runs (138 to 162 atoms): 311 to 703 s each on 16 vCPUs (AMD EPYC, Intel Xeon).", "optB88-vdW single point on a slab, with a search for lower electronic states, 2 runs (138 to 162 atoms): 203 to 238 s each on 16 vCPUs (AMD EPYC, Intel Xeon).", "RPBE single point on a slab, with a search for lower electronic states, 2 runs (138 to 162 atoms): 83 to 166 s each on 16 vCPUs (AMD EPYC, Intel Xeon).", "a run of the DFT code that needed more memory (162 atoms): 1,749 s on 16 vCPUs (Intel Xeon).", "rev-vdW-DF2 single point on a slab, with a search for lower electronic states (162 atoms): 403 s on 32 vCPUs (AMD EPYC).", "rev-vdW-DF2 force constants of an adsorbate by finite differences in the DFT code, 4 runs (162 atoms): 1,867 to 2,460 s each on 16 vCPUs (Intel Xeon)."]}